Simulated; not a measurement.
{"series": "Core levels of the products of the adsorption of GaEt3 on metals with adsorbed O", "what_changes": "the metal, with its usual cover of O", "about": "These values are gathered from the members' own records, and the series may have further members that aren't given here. A pair of members is compared in the methods that have both. The methods disagree on it if two put it in opposite orders, each by more than any stated margin, and it's otherwise too close to tell if one is within that margin. Signs are counted likewise. A percentage is null where the mean size is within the margin. Agreement between methods doesn't show that they're right.", "quantities": [{"quantity": "Ga 2p3/2 binding energy from the Fermi level, in eV", "methods_and_checks": ["Plane-wave PAW DFT in VASP 6.6.1, as the difference of total energies with and without a core hole, corrected on a surface for the hole's periodic images. Each functional takes the same structure, which r²SCAN+rVV10 in our DFT code relaxed, mostly from a learned potential's proposal. Each element's binding energies are tied to one measured line, so the functionals' agreement on their size shows little, and it's their changes between members that test them. The runs have a frozen core, and on our test molecules r²SCAN's 2p shifts of Al, Si, P and S were on average 6 to 7% larger than all-electron PySCF's, by up to 0.6 eV, and some metals' were off by as large a share or more. A small shift whose initial- and final-state parts nearly cancel can be off by a larger one. A member with unlike atoms of an element gives the sort that its note names. Unless the quantity names an element, that atom can be of another element from one member to the next, as the one that binds comes first. Outside metals each face has its own zero, its vacuum level, so a change of binding energy between faces includes that of their potentials, and spectra wouldn't show it as it stands. Members can differ in their site and coverage, and their own records have the known errors."], "members": [{"member": "Mo(110), with half a layer of O in threefold hollows (2×1)", "note": "2p3/2 of Ga in C4H10Ga, bonded to 2 C, and to 2 O of the surface; its sort is unchecked against measurements", "r²SCAN": 1117.32, "RPBE": 1117.25, "PBEsol": 1117.16}, {"member": "Ru(0001), with a quarter layer of O in hcp hollows (2×2)", "note": "2p3/2 of Ga in C4H10Ga, bonded to 2 C, and to 3 Ru of the surface; its sort is unchecked against measurements", "r²SCAN": 1115.92, "RPBE": 1115.93, "PBEsol": 1115.89}, {"member": "Ir(111), with a quarter layer of O in fcc hollows (2×2)", "note": "2p3/2 of Ga in C2H5Ga, bonded to C, and to O and 2 Ir of the surface; its sort is unchecked against measurements", "r²SCAN": 1116.08, "RPBE": 1116.09, "PBEsol": 1116.06}], "agreement": {"margin": 0.1, "all methods": {"on_each_member's_sign": {"agree": 3, "disagree": 0}, "on_each_pair's_order": {"agree": 3, "disagree": 0}}, "RPBE against r²SCAN": {"on_each_member's_sign": {"agree": 3, "disagree": 0}, "on_each_pair's_order": {"agree": 3, "disagree": 0}, "mean_difference": -0.0167, "mean_absolute_difference_as_percent_of_the_mean_size": 0.0, "mean_absolute_difference_in_changes_between_members_as_percent_of_their_mean_size": 5.7}, "PBEsol against r²SCAN": {"on_each_member's_sign": {"agree": 3, "disagree": 0}, "on_each_pair's_order": {"agree": 3, "disagree": 0}, "mean_difference": -0.07, "mean_absolute_difference_as_percent_of_the_mean_size": 0.0, "mean_absolute_difference_in_changes_between_members_as_percent_of_their_mean_size": 10.0}}}, {"quantity": "shift from free GaEt3's Ga bonded to 3 C, in eV", "methods_and_checks": ["Plane-wave PAW DFT in VASP 6.6.1, as the difference of total energies with and without a core hole, corrected on a surface for the hole's periodic images. Each functional takes the same structure, which r²SCAN+rVV10 in our DFT code relaxed, mostly from a learned potential's proposal. Each element's binding energies are tied to one measured line, so the functionals' agreement on their size shows little, and it's their changes between members that test them. The runs have a frozen core, and on our test molecules r²SCAN's 2p shifts of Al, Si, P and S were on average 6 to 7% larger than all-electron PySCF's, by up to 0.6 eV, and some metals' were off by as large a share or more. A small shift whose initial- and final-state parts nearly cancel can be off by a larger one. A member with unlike atoms of an element gives the sort that its note names. Unless the quantity names an element, that atom can be of another element from one member to the next, as the one that binds comes first. Outside metals each face has its own zero, its vacuum level, so a change of binding energy between faces includes that of their potentials, and spectra wouldn't show it as it stands. Members can differ in their site and coverage, and their own records have the known errors."], "members": [{"member": "Mo(110), with half a layer of O in threefold hollows (2×1)", "note": "2p3/2 of Ga in C4H10Ga, bonded to 2 C, and to 2 O of the surface; counted from free GaEt3's Ga bonded to 3 C; its sort is unchecked against measurements", "r²SCAN": -0.35, "RPBE": -0.46, "PBEsol": -0.34}, {"member": "Ru(0001), with a quarter layer of O in hcp hollows (2×2)", "note": "2p3/2 of Ga in C4H10Ga, bonded to 2 C, and to 3 Ru of the surface; counted from free GaEt3's Ga bonded to 3 C; its sort is unchecked against measurements", "r²SCAN": -1.63, "RPBE": -1.66, "PBEsol": -1.47}, {"member": "Ir(111), with a quarter layer of O in fcc hollows (2×2)", "note": "2p3/2 of Ga in C2H5Ga, bonded to C, and to O and 2 Ir of the surface; counted from free GaEt3's Ga bonded to 3 C; its sort is unchecked against measurements", "r²SCAN": -0.97, "RPBE": -1.05, "PBEsol": -0.87}], "agreement": {"margin": 0.1, "all methods": {"on_each_member's_sign": {"agree": 3, "disagree": 0}, "on_each_pair's_order": {"agree": 3, "disagree": 0}}, "RPBE against r²SCAN": {"on_each_member's_sign": {"agree": 3, "disagree": 0}, "on_each_pair's_order": {"agree": 3, "disagree": 0}, "mean_difference": -0.0733, "mean_absolute_difference_as_percent_of_the_mean_size": 7.5, "mean_absolute_difference_in_changes_between_members_as_percent_of_their_mean_size": 6.3}, "PBEsol against r²SCAN": {"on_each_member's_sign": {"agree": 3, "disagree": 0}, "on_each_pair's_order": {"agree": 3, "disagree": 0}, "mean_difference": 0.09, "mean_absolute_difference_as_percent_of_the_mean_size": 9.2, "mean_absolute_difference_in_changes_between_members_as_percent_of_their_mean_size": 11.7}}}, {"quantity": "C 1s binding energy from the Fermi level, in eV", "methods_and_checks": ["Plane-wave PAW DFT in VASP 6.6.1, as the difference of total energies with and without a core hole, corrected on a surface for the hole's periodic images. Each functional takes the same structure, which r²SCAN+rVV10 in our DFT code relaxed, mostly from a learned potential's proposal. Each element's binding energies are tied to one measured line, so the functionals' agreement on their size shows little, and it's their changes between members that test them. The runs have a frozen core, and on our test molecules r²SCAN's 2p shifts of Al, Si, P and S were on average 6 to 7% larger than all-electron PySCF's, by up to 0.6 eV, and some metals' were off by as large a share or more. A small shift whose initial- and final-state parts nearly cancel can be off by a larger one. A member with unlike atoms of an element gives the sort that its note names. Unless the quantity names an element, that atom can be of another element from one member to the next, as the one that binds comes first. Outside metals each face has its own zero, its vacuum level, so a change of binding energy between faces includes that of their potentials, and spectra wouldn't show it as it stands. Members can differ in their site and coverage, and their own records have the known errors."], "members": [{"member": "Mo(110), with half a layer of O in threefold hollows (2×1)", "note": "1s of C in C2H5, bonded to 2 H and C, and to 2 Mo of the surface; its sort is unchecked against measurements", "r²SCAN": 283.57, "RPBE": 283.66, "PBEsol": 283.75}, {"member": "Ru(0001), with a quarter layer of O in hcp hollows (2×2)", "note": "1s of C in C2H5, bonded to 2 H and C, and to Ru of the surface; its sort is unchecked against measurements", "r²SCAN": 282.71, "RPBE": 282.82, "PBEsol": 282.89}, {"member": "Ir(111), with a quarter layer of O in fcc hollows (2×2)", "note": "1s of C in C2H5, bonded to 2 H and C, and to Ir of the surface; its sort is unchecked against measurements", "r²SCAN": 282.67, "RPBE": 282.8, "PBEsol": 282.87}], "agreement": {"margin": 0.1, "all methods": {"on_each_member's_sign": {"agree": 3, "disagree": 0}, "on_each_pair's_order": {"agree": 2, "disagree": 0, "too_close_to_tell": 1}}, "RPBE against r²SCAN": {"on_each_member's_sign": {"agree": 3, "disagree": 0}, "on_each_pair's_order": {"agree": 2, "disagree": 0, "too_close_to_tell": 1}, "mean_difference": 0.11, "mean_absolute_difference_as_percent_of_the_mean_size": 0.0, "mean_absolute_difference_in_changes_between_members_as_percent_of_their_mean_size": 4.4}, "PBEsol against r²SCAN": {"on_each_member's_sign": {"agree": 3, "disagree": 0}, "on_each_pair's_order": {"agree": 2, "disagree": 0, "too_close_to_tell": 1}, "mean_difference": 0.187, "mean_absolute_difference_as_percent_of_the_mean_size": 0.1, "mean_absolute_difference_in_changes_between_members_as_percent_of_their_mean_size": 2.2}}}, {"quantity": "shift from free GaEt3's C bonded to 2 H, C and Ga, in eV", "methods_and_checks": ["Plane-wave PAW DFT in VASP 6.6.1, as the difference of total energies with and without a core hole, corrected on a surface for the hole's periodic images. Each functional takes the same structure, which r²SCAN+rVV10 in our DFT code relaxed, mostly from a learned potential's proposal. Each element's binding energies are tied to one measured line, so the functionals' agreement on their size shows little, and it's their changes between members that test them. The runs have a frozen core, and on our test molecules r²SCAN's 2p shifts of Al, Si, P and S were on average 6 to 7% larger than all-electron PySCF's, by up to 0.6 eV, and some metals' were off by as large a share or more. A small shift whose initial- and final-state parts nearly cancel can be off by a larger one. A member with unlike atoms of an element gives the sort that its note names. Unless the quantity names an element, that atom can be of another element from one member to the next, as the one that binds comes first. Outside metals each face has its own zero, its vacuum level, so a change of binding energy between faces includes that of their potentials, and spectra wouldn't show it as it stands. Members can differ in their site and coverage, and their own records have the known errors."], "members": [{"member": "Mo(110), with half a layer of O in threefold hollows (2×1)", "note": "1s of C in C2H5, bonded to 2 H and C, and to 2 Mo of the surface; counted from free GaEt3's C bonded to 2 H, C and Ga; its sort is unchecked against measurements", "r²SCAN": -0.82, "RPBE": -0.89, "PBEsol": -0.7}, {"member": "Ru(0001), with a quarter layer of O in hcp hollows (2×2)", "note": "1s of C in C2H5, bonded to 2 H and C, and to Ru of the surface; counted from free GaEt3's C bonded to 2 H, C and Ga; its sort is unchecked against measurements", "r²SCAN": -1.56, "RPBE": -1.61, "PBEsol": -1.41}, {"member": "Ir(111), with a quarter layer of O in fcc hollows (2×2)", "note": "1s of C in C2H5, bonded to 2 H and C, and to Ir of the surface; counted from free GaEt3's C bonded to 2 H, C and Ga; its sort is unchecked against measurements", "r²SCAN": -1.1, "RPBE": -1.18, "PBEsol": -1.0}], "agreement": {"margin": 0.1, "all methods": {"on_each_member's_sign": {"agree": 3, "disagree": 0}, "on_each_pair's_order": {"agree": 3, "disagree": 0}}, "RPBE against r²SCAN": {"on_each_member's_sign": {"agree": 3, "disagree": 0}, "on_each_pair's_order": {"agree": 3, "disagree": 0}, "mean_difference": -0.0667, "mean_absolute_difference_as_percent_of_the_mean_size": 5.7, "mean_absolute_difference_in_changes_between_members_as_percent_of_their_mean_size": 4.1}, "PBEsol against r²SCAN": {"on_each_member's_sign": {"agree": 3, "disagree": 0}, "on_each_pair's_order": {"agree": 3, "disagree": 0}, "mean_difference": 0.123, "mean_absolute_difference_as_percent_of_the_mean_size": 10.6, "mean_absolute_difference_in_changes_between_members_as_percent_of_their_mean_size": 6.8}}}, {"quantity": "shift from free GaEt3's C bonded to 3 H and C, in eV", "methods_and_checks": ["Plane-wave PAW DFT in VASP 6.6.1, as the difference of total energies with and without a core hole, corrected on a surface for the hole's periodic images. Each functional takes the same structure, which r²SCAN+rVV10 in our DFT code relaxed, mostly from a learned potential's proposal. Each element's binding energies are tied to one measured line, so the functionals' agreement on their size shows little, and it's their changes between members that test them. The runs have a frozen core, and on our test molecules r²SCAN's 2p shifts of Al, Si, P and S were on average 6 to 7% larger than all-electron PySCF's, by up to 0.6 eV, and some metals' were off by as large a share or more. A small shift whose initial- and final-state parts nearly cancel can be off by a larger one. A member with unlike atoms of an element gives the sort that its note names. Unless the quantity names an element, that atom can be of another element from one member to the next, as the one that binds comes first. Outside metals each face has its own zero, its vacuum level, so a change of binding energy between faces includes that of their potentials, and spectra wouldn't show it as it stands. Members can differ in their site and coverage, and their own records have the known errors."], "members": [{"member": "Mo(110), with half a layer of O in threefold hollows (2×1)", "note": "1s of C in C2H5, bonded to 3 H and C; counted from free GaEt3's C bonded to 3 H and C; its sort is unchecked against measurements", "r²SCAN": -0.98, "RPBE": -1.08, "PBEsol": -0.95}, {"member": "Ru(0001), with a quarter layer of O in hcp hollows (2×2)", "note": "1s of C in C4H10Ga, bonded to 3 H and C; counted from free GaEt3's C bonded to 3 H and C; its sort is unchecked against measurements", "r²SCAN": -1.01, "RPBE": -1.14, "PBEsol": -0.97}, {"member": "Ir(111), with a quarter layer of O in fcc hollows (2×2)", "note": "1s of C in C2H5, bonded to 3 H and C; counted from free GaEt3's C bonded to 3 H and C; its sort is unchecked against measurements", "r²SCAN": -1.15, "RPBE": -1.23, "PBEsol": -1.09}], "agreement": {"margin": 0.1, "all methods": {"on_each_member's_sign": {"agree": 3, "disagree": 0}, "on_each_pair's_order": {"agree": 1, "disagree": 0, "too_close_to_tell": 2}}, "RPBE against r²SCAN": {"on_each_member's_sign": {"agree": 3, "disagree": 0}, "on_each_pair's_order": {"agree": 1, "disagree": 0, "too_close_to_tell": 2}, "mean_difference": -0.103, "mean_absolute_difference_as_percent_of_the_mean_size": 9.9, "mean_absolute_difference_in_changes_between_members_as_percent_of_their_mean_size": 29.4}, "PBEsol against r²SCAN": {"on_each_member's_sign": {"agree": 3, "disagree": 0}, "on_each_pair's_order": {"agree": 2, "disagree": 0, "too_close_to_tell": 1}, "mean_difference": 0.0433, "mean_absolute_difference_as_percent_of_the_mean_size": 4.1, "mean_absolute_difference_in_changes_between_members_as_percent_of_their_mean_size": 17.6}}}, {"quantity": "shift from the substrate's own line, of a surface atom that the species has changed, in eV", "methods_and_checks": ["Plane-wave PAW DFT in VASP 6.6.1, as the difference of total energies with and without a core hole, corrected on a surface for the hole's periodic images. Each functional takes the same structure, which r²SCAN+rVV10 in our DFT code relaxed, mostly from a learned potential's proposal. Each element's binding energies are tied to one measured line, so the functionals' agreement on their size shows little, and it's their changes between members that test them. The runs have a frozen core, and on our test molecules r²SCAN's 2p shifts of Al, Si, P and S were on average 6 to 7% larger than all-electron PySCF's, by up to 0.6 eV, and some metals' were off by as large a share or more. A small shift whose initial- and final-state parts nearly cancel can be off by a larger one. A member with unlike atoms of an element gives the sort that its note names. Unless the quantity names an element, that atom can be of another element from one member to the next, as the one that binds comes first. Outside metals each face has its own zero, its vacuum level, so a change of binding energy between faces includes that of their potentials, and spectra wouldn't show it as it stands. Members can differ in their site and coverage, and their own records have the known errors."], "members": [{"member": "Mo(110), with half a layer of O in threefold hollows (2×1)", "note": "3d5/2 of surface Mo bonded to O and 10 Mo, and to C of the species; its sort is unchecked against measurements", "r²SCAN": 0.28, "RPBE": 0.23, "PBEsol": 0.23}, {"member": "Ru(0001), with a quarter layer of O in hcp hollows (2×2)", "note": "3d5/2 of surface Ru bonded to 9 Ru, and to C of the species; its sort is unchecked against measurements", "r²SCAN": -0.43, "RPBE": -0.4, "PBEsol": -0.39}, {"member": "Ir(111), with a quarter layer of O in fcc hollows (2×2)", "note": "4f7/2 of surface Ir bonded to 9 Ir, and to C of the species; its sort is unchecked against measurements", "r²SCAN": -0.5, "RPBE": -0.47, "PBEsol": -0.47}], "agreement": {"margin": 0.1, "all methods": {"on_each_member's_sign": {"agree": 3, "disagree": 0}, "on_each_pair's_order": {"agree": 2, "disagree": 0, "too_close_to_tell": 1}}, "RPBE against r²SCAN": {"on_each_member's_sign": {"agree": 3, "disagree": 0}, "on_each_pair's_order": {"agree": 2, "disagree": 0, "too_close_to_tell": 1}, "mean_difference": 0.00333, "mean_absolute_difference_as_percent_of_the_mean_size": 9.1, "mean_absolute_difference_in_changes_between_members_as_percent_of_their_mean_size": 10.3}, "PBEsol against r²SCAN": {"on_each_member's_sign": {"agree": 3, "disagree": 0}, "on_each_pair's_order": {"agree": 2, "disagree": 0, "too_close_to_tell": 1}, "mean_difference": 0.00667, "mean_absolute_difference_as_percent_of_the_mean_size": 9.9, "mean_absolute_difference_in_changes_between_members_as_percent_of_their_mean_size": 11.5}}}]}